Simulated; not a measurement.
{"formula": "Ag2FeF6", "space_group": "P4_2/mnm", "property": "band gap", "method": {"name": "HSE06, without phonons or spin–orbit coupling", "program": "dft", "known_error": "In our tests HSE06 and r²SCAN disagreed on which magnets are half-metals, as on Co₂MnSi and Co₂FeSi, and we have no test of one spin's gap against measurement."}, "notes": ["HSE06 exaggerates a metal's splitting of the spins, and can make a half-metal of one that really has no such gap, or no moments.", "The calculation keeps the crystal's symmetry, so it could miss a gap that needs orbitals or charges to order, or atoms to pair.", "The remaining notes are on the crystal's structure and ground state.", "r²SCAN+U can choose the wrong magnetic order, or give one to a crystal that really has none."], "caution": "The crystal's structure or ground state is in some doubt; see the notes after the results.", "structure": {"cell": {"a": 4.964, "c": 10.324}, "sites": [["Ag", "4e", 0, 0, 0.3366], ["Fe", "2a", 0, 0, 0], ["F", "4f", 0.2706, 0.2706, 0], ["F", "8j", 0.3125, 0.3125, 0.3593]], "relaxed_in": "r²SCAN+U (U = 2.5 eV on Fe)", "starting_structure": "a calculated one from the Open Quantum Materials Database"}, "values": {"band_gap_eV": 0.0, "gap_of_one_spin_eV": 4.13, "sizes_of_the_largest_moments_within_atomic_spheres_μB": {"Fe": 4.06, "Ag": 0.33}}, "ground_state": {"method": "r²SCAN+U", "program": "dft", "energy_above_hull_meV_per_atom": 24, "band_gap_eV": 0.0, "magnetic_order": "ferrimagnetic"}, "notes_on_the_results": {"notes": ["It is a half-metal in HSE06: the minority spin has a gap of 4.13 eV, with the Fermi level about 1.4 eV above the gap's lower edge.", "In r²SCAN+U it is a half-metal too.", "The remaining notes are on the crystal's structure and ground state.", "The crystal comes out as a metal with its U, which suits insulators: a U favours moments, and an order of charges or orbitals that would open a gap can be missed."]}, "run_times": {"this_property": ["HSE06 single point with band energies, 2 runs (18 atoms, 64 k-points, bands at 6 k-points, spin-polarised): 55 to 67 s each on 16 vCPUs (AMD EPYC).", "PBEsol+U single point, 2 runs (18 atoms, 8 k-points, spin-polarised): 7 to 8 s each on 4 vCPUs (AMD EPYC).", "PBEsol+U search for the lowest filling of the orbitals (18 atoms, 8 k-points, spin-polarised, light settings): 20 s on 4 vCPUs (AMD EPYC).", "Together these used 35 vCPU-minutes."]}}